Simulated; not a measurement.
{"fragment": "CHCNH", "formula": "C2H2N", "face": "η₂-CuAl(001)", "about": "Part of a network of reactions for the thermal atomic layer deposition of CuAl on itself. The slab was cut from the crystal at rev-vdW-DF2's lattice (a = 12.064, b = 4.085, c = 6.914 Å), and is 11.3 Å thick, with its lowest 70% of atoms held and Al and Cu outermost. That cell is monoclinic, with β = 124.9°. In rev-vdW-DF2 it had the lowest surface energy of 43 endings of 6 low-index faces that aren't polar, each in its smallest cell, at chemical potentials midway between those of the film's equilibria with its two neighbouring solids. In rev-vdW-DF2's tests of this slab with Cl, CO and an adatom, a finer k-mesh than the energies' moved an energy of adsorption by up to 0.02 eV (1.6%), a wider cell (where the site was the same) by 0.01 eV (1.1%), and more held layers by 0.05 eV (3.6%), where the percentages are of those energies' mean size. The film is taken to be this form of the crystal, though it may grow in another, or be amorphous.", "method": "Plane-wave PAW DFT. rev-vdW-DF2 made the structures and vibrations, from starts that learned potentials proposed, and r²SCAN+rVV10, optB88-vdW and RPBE are single points on those structures. optB88-vdW is close kin to rev-vdW-DF2, so their agreement shows little, and RPBE has no dispersion, so it binds large fragments too weakly. A star marks what is adsorbed. Each fragment is alone in its cell on a clean face, where a film that grows is crowded and rough. Energies are electronic, with no zero-point energy unless they say so. The slab is Al60Cu55, with its lowest 80 atoms held, in a cell of 1.23 nm² by 27.5 Å, with a dipole correction. Its k-mesh is 2×2 shifted for structures and 3×3 shifted for energies, which are extrapolated from a Gaussian smearing of 0.2 eV. Each energy had a search for lower electronic states. rev-vdW-DF2's also tested for a magnet, and the other methods have spin only where it found one. Free molecules and solids were relaxed in rev-vdW-DF2 too, in cells and meshes of their own, and each method has one cutoff for them and the slab. Atoms count as bonded within 1.22 times the sum of their covalent radii plus 0.1 Å, and hollows of different stacking aren't told apart. Wavenumbers are with the slab held still, so by the reduced mass the stretch of a bond to one of its atoms is too low, by up to about half where that atom is much the lighter.", "search": "The learned potential PET-MAD relaxed 112 starts, which were made by docking it at random sites. It then tried 64 changes to the lowest. Another learned potential relaxed 144 more starts. DFT relaxed 5 of the proposed structures.", "known_errors": ["Against 9 binding energies of H, O and small molecules on Ru, Rh and Ir, derived from measurements, the mean absolute error was 0.33 eV (29% of the mean size) in rev-vdW-DF2, 0.49 (43%) in r²SCAN+rVV10, 0.33 (29%) in optB88-vdW and 0.29 (25%) in RPBE. In rev-vdW-DF2, all of them were too strong. RPBE's error is mostly that of NH₃ and two alkanes, which it binds too weakly or not at all. In rev-vdW-DF2, 7 differences between them of over 0.2 eV (0.61 on average) were 25% off, and 100% had the right sign. So rev-vdW-DF2 missed our pass mark (0.2 eV and 25%, with differences under 50% off and 85% right in sign). Trends between faces are barely tested. No measured case had a halogen, a precursor or a large ligand, or was on Mo or a compound.", "A random 75 early fragments were searched again, about three times as hard and from another seed. In rev-vdW-DF2 that found a state over 0.1 eV lower (3% of a mean formation energy) in 6 of them, by at most 0.8 eV. The larger ones among them had had about 50 to 65 starts on PET-MAD, where later ones have 112."], "formation_energy_eV": {"reaction": "2 CH4(g) + NH3(g) → CHCNH* + 4.5 H2(g)", "rev-vdW-DF2": 2.78, "r²SCAN+rVV10": 3.15, "optB88-vdW": 2.6, "RPBE": 3.56, "range": "0.96 eV, 32% of their mean size (0.55 eV without RPBE)", "signs": "agree"}, "in_rev-vdW-DF2": {"bonded": "C to 1 Al; N to 1 Al", "bonds_to_the_slab_Å": {"C1–Al(s)": [2.07], "N4–Al(s)": [2.0]}, "own_bonds_Å": {"C1–H2": 1.09, "C1–C3": 1.28, "C3–N4": 1.27, "N4–H5": 1.03}, "bader_charge_e": -0.9, "bader_charges_e": {"C1": -0.34, "H2": 0.11, "C3": 0.35, "N4": -1.42, "H5": 0.39}, "work_function_eV": {"clean": 4.09, "with_it": 3.82}, "largest_move_of_a_slab_atom_Å": 0.31, "poses_and_their_eV_above_it_on_the_structures_mesh": [["C to 1 Al; N to 1 Al", 0.0], ["C to 1 Al and 1 Cu; C to 2 Al; N to 1 Al", 0.05], ["C to 1 Al and 1 Cu; C to 2 Al; N to 1 Al", 0.17], ["C to 1 Al; N to 1 Al", 0.33]], "structure_Å": "C1 0.00 0.00 2.11; H2 0.75 -0.47 2.74; C3 -0.53 1.16 2.21; N4 -1.05 2.28 1.93; H5 -1.95 2.51 2.37; Al(s) -0.48 -0.73 0.24; Al(s) -0.66 3.01 0.11"}, "run_times": ["a search for a fragment's poses with the learned potential PET-MAD (120 atoms): 703 s on 16 vCPUs (AMD EPYC).", "relaxations with a learned potential, and not DFT (120 atoms): 9 s on one shared H100.", "rev-vdW-DF2 relaxation of a slab, 6 runs (115 to 120 atoms): 109 to 320 s each on 16 vCPUs (AMD EPYC, Intel Xeon).", "rev-vdW-DF2 single point on a slab, with a search for lower electronic states, 4 runs (115 to 120 atoms): 61 to 696 s each on 16 vCPUs (AMD EPYC, Intel Xeon).", "r²SCAN+rVV10 single point on a slab, with a search for lower electronic states, 2 runs (115 to 120 atoms): 171 to 304 s each on 16 vCPUs (AMD EPYC).", "optB88-vdW single point on a slab, with a search for lower electronic states, 2 runs (115 to 120 atoms): 80 to 266 s each on 16 vCPUs (AMD EPYC, Intel Xeon).", "RPBE single point on a slab, with a search for lower electronic states, 2 runs (115 to 120 atoms): 43 to 118 s each on 16 vCPUs (AMD EPYC, Intel Xeon).", "rev-vdW-DF2 force constants of an adsorbate by finite differences in the DFT code (120 atoms): 1,413 s on 16 vCPUs (Intel Xeon)."]}